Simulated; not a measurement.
{"formula": "Cu2ZnSnS4", "space_group": "I-4", "property": "point defect", "of": {"defect": "Cu on Zn's site"}, "method": {"name": "r²SCAN supercell at one k-point, searched from several starting structures in PBEsol, corrected for its size, and set against HSE06's band edges", "program": "VASP 6.6.1, with our DFT code for the band edges and the permittivity, and pydefect 0.10.1 for the correction", "known_error": "This sort of defect wasn't checked systematically, but donors' levels deeper than 0.1 eV were 0.4 eV from measured ones on average, and anion vacancies' 0.6 eV; formation energies were 0.5 eV off for Schottky and Frenkel pairs, nearly all in halides, and a like calculation of neutral oxygen vacancies was 0.8 eV off."}, "notes": ["Charges from +1 to −3 were calculated, in a supercell of 48 atoms whose images lie 10.1 Å apart. There, at one mean-value k-point, away from Γ, VASP relaxed 13 defect structures with PBEsol, and then, with r²SCAN, the best at each charge that the defect held. A relaxation stops, often at its first step in the second functional, once it is predicted to gain under 4 meV more in the first or 8 meV in the second, and that gain is counted. One that runs out of steps may have up to 50 meV left. The size correction (after Kumagai and Oba) uses a static permittivity of 10.8 to 11.3 by axis, from our DFT code's perturbation theory with r²SCAN. That functional gives this crystal a direct gap of only 0.48 eV, so the permittivity is a rough one, from a coarse k-mesh that avoids the points of high symmetry.", "Where Cu has a partly filled d or f shell, its levels are less sure, since r²SCAN misplaces such a shell.", "The remaining notes are on the crystal's structure and ground state.", "r²SCAN puts Cu's and Ag's filled d levels too high, so such a compound's gap is typically 0.6 to 1.1 eV too narrow, and can close."], "caution": "Some of these results are doubtful; see the notes after them.", "structure": {"cell": {"a": 5.414, "c": 10.823}, "sites": [["Cu", "2a", 0, 0, 0], ["Cu", "2c", 0, 0.5, 0.25], ["Zn", "2b", 0, 0, 0.5], ["Sn", "2d", 0, 0.5, 0.75], ["S", "8g", 0.2422, 0.2642, 0.3791]], "relaxed_in": "r²SCAN", "starting_structure": "a measured one from the Crystallography Open Database"}, "values": {"host_band_gap_eV": 1.31, "stable_charges": [0, -1], "transition_levels": [{"charges": "0/-1", "above_valence_band_eV": 0.17, "below_conduction_band_eV": 1.14, "kind": "probably a shallow acceptor"}], "formation_energy_with_fermi_level_at_valence_band_top_eV": {"0": 0.68, "-1": 0.85}, "formation_energy_with_fermi_level_in_mid_gap_eV": 0.19, "growth_for_these_energies": {"favours_the_defect": "most", "chemical_potentials_from_elements_at_0_K_eV": {"Cu": 0.0, "Zn": -1.13}, "in_equilibrium_with": ["solid Cu₃SnS₄ from Alexandria"]}, "unpaired_electrons": {"0": 1, "-1": 0}}, "ground_state": {"method": "r²SCAN", "program": "our DFT code", "energy_above_hull_meV_per_atom": 2, "magnetic_order": "none"}, "notes_on_the_results": {"notes": ["Aligned by the mean electrostatic potential, HSE06's valence-band top lies 0.68 eV below r²SCAN's, and its conduction-band bottom 0.13 eV above r²SCAN's, whose gap is 0.49 eV with the supercell's settings. These values leave out spin–orbit coupling, which hardly changes the ground state's gap. Unless it is said below, a deep level stays put while those edges move, so its depth changes by that edge's shift.", "At a charge of 0 the hole has a wide orbital made of the band's own states, so that hole's energy is counted from the valence-band top, and moves with it from r²SCAN to HSE06.", "At a charge of −1, it has 4 S at 2.28 Å, where Zn had 4 S at 2.34 Å. At a charge of 0, with one unpaired electron and 31% of the atoms' spin on four Cu, it has 4 S at 2.29 Å, where Zn had 4 S at 2.34 Å.", "These energies put the crystal 2 meV per atom above its competing phases of other formulas, which is within the functional's error, so it is taken as level with them, which narrows the chemical potentials' range or fixes them.", "The following capture's numbers are only for information, and aren't settled, since a carrier has a wide orbital, which so small a cell confines. At a charge of 0 the defect can capture an electron from the conduction-band bottom, which frees 1.14 eV. The atoms then move, by 0.5 amu^½ Å in mass-weighted distance, and give 0.06 eV to phonons, so the emission peaks at 1.09 eV. Of that relaxation, 0.04 eV is the correction for the cell's size, mostly for the ions' polarisation beyond it. The motion and its forces are only those within the cell. They relax too little within the cell for the phonons' energy to be told from noise, but by a classical estimate the band is 0.13 eV wide at half its height at 300 K. As it came, that energy is 29 meV, for a Huang–Rhys factor of 1.9, which is only for information. The two states' parabolas cross 5.3 eV up, which is the classical barrier to capture without light. Any error in HSE06's gap passes into these energies.", "With the Fermi level at the valence-band top, the formation energy is 0.90 eV at a charge of +1. By these runs that charge is never stable, and in a larger cell the defect may not keep it.", "With the Fermi level less than 0.46 eV below the conduction-band bottom its energy is below zero, so it would form until it had pushed the Fermi level back.", "The level (0/−1) is probably shallow, since nearly all of its depth is the correction for the cell's size. Only the nearest neighbours are listed, so longer bonds may be left out."]}, "run_times": {"this_property": ["Our DFT code, HSE06 single point with band energies (8 atoms, 5×5×5 k-mesh, bands at 1 k-point): 61 s on 16 vCPUs (AMD EPYC).", "Our DFT code, r²SCAN single point with band energies (8 atoms, 128 k-points, bands at 4 k-points): 10 s on 4 vCPUs (AMD EPYC).", "Our DFT code, r²SCAN DFPT permittivity and Born charges with their ground state (8 atoms, 4×4×4 k-mesh): 4.4 min on 4 vCPUs (AMD EPYC).", "Our DFT code, r²SCAN DFPT Γ-point phonons with their ground state (8 atoms, 4×4×4 k-mesh): 4.3 min on 16 vCPUs (AMD EPYC).", "pydefect, finite-size charge corrections, 15 runs: 2 to 4 s each on 4 vCPUs, summing to 43 s.", "Its runs, timed or not, include those on the perfect crystal, and any on an element, but not those behind its hull of competing phases."]}}